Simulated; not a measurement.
{"formula": "Dy2O3", "space_group": "P-3m1", "property": "band gap's change with temperature", "method": {"name": "the non-adiabatic theory of Allen, Heine and Cardona, with r²SCAN's electrons and harmonic phonons from displaced atoms in a supercell", "program": "VASP 6.6.1, with our DFT code for the Born charges, the electronic permittivity and the expansion's effect on the gap; UPET 0.3.1 for the learned potentials; phonopy 4.13.0 to test the phonons; and our own scripts for the force constants, the longest polar waves, Fröhlich's estimate and the expansion", "known_error": "In our tests on tetrahedral group IV, III–V and II–VI semiconductors, 12 slopes near 300 K were typically 12% off measurement, mostly too gentle, and 15 zero-point shifts 40% off (most against the values in Miglio et al., arXiv:2011.12765), mostly too large in size, but other crystals may err far more: in LiH the method missed nearly all of the gap's measured fall from 0 to 300 K."}, "notes": ["Each shift, and each change of the cell, is from the static crystal, whose atoms are at rest. A band edge's shift is positive upward in energy. The edges' wave vectors are the ground state's, and a real or warm crystal may order its valleys otherwise. Excitons, spin–orbit coupling and the phonons' anharmonicity are left out.", "The thermal expansion is by the quasi-harmonic approximation to first order, in the learned potential PET-OMat, on a structure that the potential relaxed and DFT didn't. Its strains are put on the cell that is given, and DFT gives their effect on the gap.", "Such potentials' expansions are typically 10 to 20% off measurement, and sometimes far more, and they often err on which axis expands more.", "Of the learned potentials that we use for expansion, no other suits all its elements, to check it by.", "The phonons were calculated in one supercell, of 90 atoms and with one wave vector for its electrons, and interpolated to a mesh of 24×24×14, with a correction for longer polar waves.", "A broadening of the levels by 20 meV leaves the polar phonons' part of the slope unsure by about 20%, and usually too steep.", "Those runs hold the 4f electrons of Dy in the core.", "Fröhlich's binding, αħω, is what the field of the polar phonons alone would give a carrier at its band edge, and is only for comparison. Its mass is the square of the mean of √m over directions and over the edge's bands, a polar phonon's energy from the edge.", "The remaining notes are on the crystal's structure and ground state.", "Dy is calculated as trivalent, with its 4f electrons held in the core, so their moment and levels are left out. Its PAW file is pslibrary's, regenerated with an added f projector that was set by agreement with VASP.", "The gap in r²SCAN is usually too narrow, but the 4f levels that are left out, above all Pr's and Tb's, can really lie inside a wide gap, and make the real one narrower still."], "caution": "The crystal's structure or ground state is in some doubt; see the notes after the results.", "structure": {"cell": {"a": 3.656, "c": 5.808}, "sites": [["Dy", "2d", "1/3", "2/3", 0.2491], ["O", "1a", 0, 0, 0], ["O", "2d", "1/3", "2/3", 0.6459]], "relaxed_in": "r²SCAN", "starting_structure": "a calculated one from the Open Quantum Materials Database"}, "values": {"slope_at_300_K_meV_per_K": null, "zero_point_shift_meV": null, "shift_at_300_K_meV": null, "change_from_0_to_300_K_meV": null, "band_gap_at_300_K_in_r²SCAN_eV": null, "by_vibrations_at_a_fixed_lattice": {"slope_at_300_K_meV_per_K": -0.55, "zero_point_shift_meV": -409, "shift_at_300_K_meV": -487}, "valence_edge_at_a_fixed_lattice": {"at": "Γ", "slope_at_300_K_meV_per_K": 0.27, "zero_point_shift_meV": 202, "shift_at_300_K_meV": 241}, "conduction_edge_at_a_fixed_lattice": {"at": "K", "slope_at_300_K_meV_per_K": -0.28, "zero_point_shift_meV": -207, "shift_at_300_K_meV": -246}, "frohlich_coupling": {"hole": 2.8, "electron": 2.4}, "frohlich_binding_meV": {"hole": 186, "electron": 157}, "frohlich_mass_m_e": {"hole": 1.1, "electron": 0.78}, "mean_electronic_permittivity": 4.2, "mean_static_permittivity": 18.7, "mean_polar_phonon_meV": 66, "mean_phonon_meV": 38, "rms_displacement_along_one_axis_pm": {"O": {"0 K": 5.6, "300 K": 8.4}, "Dy": {"0 K": 3.0, "300 K": 6.9}}}, "measured": ["Measured on Dy2O3 (Ia-3): electronic permittivity 3.42 (optical region, evaporated thin film).", "Measured on Dy2O3 (phase not stated): electronic permittivity 3.42 (optical-region permittivity, evaporated thin film, amorphous or polycrystalline).", "Measured on Dy2O3 (cubic, Mn2O3 type, Ia-3): static permittivity 11.1.", "Measured on Dy2O3 (Ia-3): static permittivity 12.1 (293 K, at 0.5 to 1.5 MHz).", "Measured on Dy2O3 (cubic, Ia-3): static permittivity 13.1 (bulk value)."], "ground_state": {"method": "r²SCAN", "program": "our DFT code", "energy_above_hull_meV_per_atom": 44, "band_gap_eV": 4.71, "magnetic_order_without_4f_moments": "none"}, "notes_on_the_results": {"notes": ["The expansion changes the volume by +0.73% at 0 K and +1.54% at 300 K, by which temperature it has changed a by +0.44% and c by +0.65%.", "That would move the gap by −18 meV at 0 K and −37 meV at 300 K, with a slope of −0.093 meV/K.", "With that expansion the gap's shifts at 0 and 300 K would be −427 and −523 meV, with a slope of −0.643 meV/K. Those totals are too unsure to be among the values, and the shifts at a fixed lattice aren't those of a real crystal.", "Halving that mesh moves the shifts at 0 and 300 K by 15 and 20 meV, and the slope by 0.05 meV/K.", "In VASP's runs for the vibrations, the gap between the wave vectors of the ground state's edges is 4.72 eV before any shift.", "The remaining notes are on the crystal's structure and ground state.", "The crystal lies 44 meV per atom above another structure of this formula, one from the Materials Project in space group Ia-3."]}, "run_times": {"this_property": ["Our DFT code, r²SCAN single point, 5 runs (5 atoms): from 6 s (196 k-points) to 8 s (700 k-points) on 4 vCPUs (AMD EPYC), summing to 32 s.", "Our DFT code, r²SCAN DFPT permittivity and Born charges with their ground state (5 atoms, 196 k-points, 256-point k-mesh for the field's response in a reduced basis, 864-point k-mesh for the sum of the electric susceptibility): 68 s on 4 vCPUs (AMD EPYC).", "The learned potential PET-OMat, relaxation, and quasi-harmonic phonons in supercells (5-atom unit cell): 51 s on 4 vCPUs (AMD EPYC).", "Our DFT code, r²SCAN single point with band energies, 5 runs (5 atoms): from 4 s (196 k-points, bands at 65 k-points) to 5 s (196 k-points, bands at 1 k-point) on 4 vCPUs (AMD EPYC), summing to 24 s."]}}